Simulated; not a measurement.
{"formula": "YbAl2Cl8", "space_group": "I4_1/acd", "property": "refractive index and optical absorption", "method": {"name": "r²SCAN with spin–orbit coupling, by independent particles, with the shift that would give HSE06's gap without the coupling, and without excitons, local fields or phonons", "program": "dft", "known_error": "We have no test on compounds of ytterbium, and in our tests on 54 other crystals with direct gaps over 1.2 eV, it missed the refractive index measured below the gap by 3% on average."}, "notes": ["Each transition is smeared by 0.1 eV, which limits how well an onset is placed.", "HSE06 puts ytterbium's filled 4f levels too high, so a gap that starts from them is too narrow, and far too narrow with the coupling.", "The remaining notes are on the crystal's structure and ground state.", "A real form can lie above another if it is made at high pressure or temperature. DFT can also misrank two forms, as r²SCAN puts rutile above anatase, and hcp Co above bcc.", "r²SCAN binds trivalent Yb too weakly, by about 0.6 eV for each Yb atom beyond its usual error, and divalent YbCl₂ by 0.4, in our tests against measurement.", "r²SCAN puts ytterbium's filled 4f states too high, so the real gap may be much wider than r²SCAN's.", "With spin–orbit coupling a gap in r²SCAN+rVV10 is usually too narrow, so it needn't be nearer the real one than the gap without."], "caution": "Some of these results are doubtful; see the notes after them.", "structure": {"origin_choice": 2, "cell": {"a": 11.254, "c": 19.434}, "sites": [["Yb", "8a", 0, 0.25, 0.375], ["Al", "16e", 0.0243, 0, 0.25], ["Cl", "32g", 0.0873, 0.0281, 0.8385], ["Cl", "32g", 0.0906, 0.1231, 0.0055]], "relaxed_in": "r²SCAN+rVV10", "starting_structure": "a calculated one from the Materials Project"}, "values": {"refractive_index_at_long_wavelengths": 1.61, "electronic_permittivity": 2.6, "refractive_index_at_589_nm": 1.63, "birefringence_at_long_wavelengths": 0.006, "birefringence_at_589_nm": 0.007, "abbe_number": 45, "onset_of_direct_absorption_at_1_per_μm_eV": 3.98, "onset_above_band_gap_eV": 0.69, "onset_of_direct_absorption_at_10_per_μm_eV": 9.29, "direct_absorption_at_589_nm_per_μm": 0, "efficiency_of_an_ideal_solar_cell_0.5_μm_thick_by_direct_absorption_percent": 0.3}, "ground_state": {"method": "r²SCAN+rVV10", "program": "dft", "energy_above_hull_meV_per_atom": 28, "magnetic_order": "none"}, "notes_on_the_results": {"notes": ["The shift to HSE06's gap, of 2.25 eV, is probably set by d or f levels. It would then be false for the other transitions, and this spectrum far from the real one.", "Every transition is moved up by 2.25 eV, which without the coupling would make the least direct gap 3.86 eV, as in HSE06. The coupling narrows r²SCAN's least direct gap by 0.57 eV, to 1.04 eV, which the shift makes 3.29 eV. It narrows r²SCAN's band gap by 0.57 eV, and the same change turns the 3.86 eV in HSE06 into 3.29 eV.", "Direct absorption that is under 1 per μm, but can still matter in a thick piece, begins at the least direct gap of 3.29 eV.", "The polarisations' onsets lie close together: their spread, from where one reaches 1 per μm to where all do, is 0.01 eV.", "Up to 10 eV, the mean ε₂, smoothed by 0.1 eV, has a peak of 0.35 at 5.6 eV.", "Without the coupling, by the same functional and shift, absorption would reach 1 per μm at 4.53 eV, which is 0.67 eV above its band gap of 3.86 eV; the index at 589 nm would be 1.62; the Abbe number would be 49.5; a film's efficiency would be 0.0%.", "The shift exceeds the unshifted direct gap with the coupling, so the strength of the absorption near the edge is uncertain. r²SCAN misplaces the f levels of Yb, so the transitions from or to them are unreliable.", "The remaining notes are on the crystal's structure and ground state.", "Another structure of this formula, one built by analogy with a form of EuAl₂Cl₈, in space group P2/c, lies 9 meV per atom below the crystal.", "The ground state's band edges weren't searched for again with spin–orbit coupling, so its gap with that may be too wide."]}, "run_times": {"this_property": ["r²SCAN single point (44 atoms, 2×2×2 k-mesh): 25 s on 4 vCPUs (AMD EPYC).", "r²SCAN single point (44 atoms, 32 k-points): 13 s on 16 vCPUs (AMD EPYC).", "r²SCAN single point with band energies, 2 runs (44 atoms, 2×2×2 k-mesh): 18 s (bands at 13 k-points) and 31 s (bands at 31 k-points) on 16 vCPUs (AMD EPYC).", "HSE06 single point with band energies (44 atoms, 9 k-points, bands at 4 k-points): 6.4 min on 32 vCPUs (AMD EPYC).", "r²SCAN+SOC single point with band energies (44 atoms, 2×2×2 k-mesh, with a search for the band edges over many further k-points): 32 s on 16 vCPUs (AMD EPYC).", "r²SCAN+SOC single point with independent-particle optics (44 atoms, 16 k-points, 432-point k-mesh for the optics, 474 empty bands): 3.5 h on 32 vCPUs (Intel Xeon).", "r²SCAN single point with independent-particle optics (44 atoms, 16 k-points, 432-point k-mesh for the optics, 409 bands): 2.8 min on 16 vCPUs (AMD EPYC).", "r²SCAN single point with independent-particle optics (44 atoms, 16 k-points, 409 bands, k·p interpolation between the k-points): 3.1 min on 4 vCPUs (AMD EPYC).", "Together these used 118 vCPU-hours."]}}